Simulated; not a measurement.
{"formula": "Cs4NaCr3Br12", "space_group": "Im-3m", "property": "plasma frequency and Fermi velocity", "method": {"name": "r²SCAN+U+rVV10 (U = 1 eV on Cr)", "program": "The DFT code and BoltzTraP2 26.3.1", "known_error": "In our tests on 28 metals, its plasma frequencies missed the measured ones by 13% in the median and were mostly too high, most of all in the magnets Fe and FeSn, at 1.7 and 2.6 times the measured."}, "notes": ["BoltzTraP2 interpolated the bands from 104 irreducible k-points. The sums over the Fermi surface are at 300 K, without spin–orbit coupling. The plasma frequency is Drude's, unscreened. All electrons are taken to have one mean free path λ, which isn't calculated. Correlations that make electrons heavier are left out.", "These figures depend on the U, and this method can leave a real Mott insulator metallic.", "These are the figures of the magnetic order that is given, and can change much with that order.", "The remaining notes are on the crystal's structure and ground state.", "r²SCAN+U+rVV10 can choose the wrong magnetic order, or give one to a crystal that really has none."], "caution": "The crystal's structure or ground state is in some doubt; see the notes after the results.", "values": {"plasma_frequency_eV": 1.18, "rms_fermi_velocity_1e5_m_per_s": 4.44, "resistivity_times_mean_free_path_1e-16_ohm_m2": 164, "spin_polarisation_of_current_percent": 100}, "structure": {"cell": {"a": 10.689}, "sites": [["Cs", "8c", 0.25, 0.25, 0.25], ["Na", "2a", 0, 0, 0], ["Cr", "6b", 0, 0.5, 0.5], ["Br", "12d", 0.25, 0, 0.5], ["Br", "12e", 0.266, 0, 0]], "relaxed_in": "r²SCAN+U+rVV10 (U = 1 eV on Cr)", "starting_structure": "a calculated one from the Alexandria database"}, "ground_state": {"method": "r²SCAN+U+rVV10", "program": "dft", "energy_above_hull_meV_per_atom": 5, "magnetic_order": "ferromagnetic"}, "notes_on_the_results": {"notes": ["The mean plasma frequency is 1.18 eV for the majority spin and 0.00 eV for the minority spin, which add in squares. In these sums the two spins have 0.08 and 0.00 states per eV and atom. With one relaxation time, the current's spin polarisation is 100%, in favour of the majority spin.", "The remaining notes are on the crystal's structure and ground state.", "The gap depends on the magnetic order: on the k-points of the final runs in r²SCAN+U+rVV10, an order with opposed spins at +16.0 meV per Cr has a gap of about 0.3 eV, where the given order has none.", "The Cr ions lie on a symmetry axis and, by a rough count from the net moment, may have their d level partly filled, and no run started from a Jahn–Teller distortion that alternates from ion to ion. So r²SCAN+U+rVV10 could have missed a gap that needs such a distortion, or an order of the orbitals or charges.", "The crystal comes out as a metal with its U, which suits insulators: a U favours moments, and an order of charges or orbitals that would open a gap can be missed."]}, "run_times": {"this_property": ["r²SCAN+U+rVV10 single point with band energies, 7 runs (20 atoms, 256 k-points, spin-polarised): from 24 s (bands at 20 k-points) to 4.4 min (bands at 320 k-points) on 16 vCPUs (Intel Xeon), summing to 12 min.", "BoltzTraP2, band interpolation and Boltzmann transport, 4 runs (20 atoms, 3 bands): from 3 s (10 irreducible k-points) to 3 s (104 irreducible k-points) on 4 vCPUs (AMD EPYC), summing to 12 s.", "Together these used 3.2 vCPU-hours."]}}